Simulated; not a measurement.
{"formula": "Ti3InN", "space_group": "Pm-3m", "property": "surface energy and work function", "of": {"face": "(1 0 0)", "terminations": ["TiIn, with Ti2N at 2.05 Å beneath it as cut", "Ti2N, with TiIn at 2.05 Å beneath it as cut"]}, "method": {"name": "r²SCAN on a slab", "program": "dft", "known_error": "In our r²SCAN tests on four faces of Fe and Ni, work functions were 0.25 to 1.0 eV too low, and Fe's mean surface energy matched measurement; other magnets' are untested."}, "notes": ["The surface stress is rough: in our test on one face of a metal, it went from 0.8 to 1.9 N/m with the mesh and the thickness.", "The moments are sizes, for each element's outermost atoms, however deep those lie. Each is within a sphere whose radius is about 0.4 of its atom's shortest bond, so a change in that bond at the face changes the value by that alone.", "The cut breaks 22.1 Ti–In (2.94 Å), 22.1 Ti–Ti (2.92 Å) and 5.5 Ti–N (2.04 Å) bonds per nm², for the two new faces together.", "The slab's two sides differ, so its energy and stress are their means, and any pair of numbers is in the order of the terminations.", "The slab is bare and stoichiometric. A learned potential (PET-OMat) chose its cut and starting positions, from which r²SCAN relaxed it, with its middle held. A reconstruction may have been missed, and no other thickness was tried.", "The remaining notes are on the crystal's structure and ground state.", "A real form can lie above another if it is made at high pressure or temperature. DFT can also misrank two forms, as r²SCAN puts rutile above anatase, and hcp Co above bcc."], "caution": "Some of these results are doubtful; see the notes after them.", "structure": {"cell": {"a": 4.194}, "sites": [["Ti", "3c", 0, 0.5, 0.5], ["In", "1a", 0, 0, 0], ["N", "1b", 0.5, 0.5, 0.5]], "relaxed_in": "r²SCAN", "starting_structure": "a calculated one from the Materials Project", "slab": {"atoms": 20, "thickness_A": 16.3, "surface_cell": {"a": 4.25, "b": 4.25, "gamma": 90.0}}}, "values": {"mean_surface_energy_J_per_m2": 1.77, "work_function_eV": [4.15, 3.59], "mean_tensile_surface_stress_averaged_over_directions_N_per_m": 4.0, "outer_atoms_move_out_from_slab_middle_A": [{"Ti": -0.08, "In": 0.1}, {"N": 0.15, "Ti": -0.12}], "moment_within_spheres_of_topmost_atoms_μB": [{"Ti": 0.4}, {"Ti": 0.1}], "their_moment_within_spheres_in_the_crystal_μB": [{"Ti": 0.38}, {"Ti": 0.33}]}, "ground_state": {"method": "r²SCAN", "program": "dft", "energy_above_hull_meV_per_atom": 28, "magnetic_order": "antiferromagnetic"}, "notes_on_the_results": {"notes": ["The slab was started in the crystal's magnetic order, and no other was tried, but the spins of some Ti atoms near a face turned over.", "Another cut of this face gives 1.77 J/m², as the mean of its two sides.", "The remaining notes are on the crystal's structure and ground state.", "The crystal lies 28 meV per atom above another structure of this formula, one from OQMD in space group Cmcm.", "DFT often gives a metal weak moments that the real one lacks, so this one's may not be real.", "In its magnetic order, a distortion strains the crystal by up to 2.8% and shifts atoms by up to 0.02 Å, which is averaged out in the structure that is given."]}, "run_times": {"this_property": ["The learned potential PET-OMat, first guess at the structure, which DFT may not use (10 atoms): 11 s on 4 vCPUs (Intel Xeon).", "The learned potential PET-OMat, screening and relaxations of candidate slabs, 3 runs (at most 96 atoms): from 30 s (1 face) to 1.8 min (7 faces) on 16 vCPUs, summing to 3.1 min.", "r²SCAN relaxation in a fixed cell, 3 runs (spin-polarised, cell with vacuum): from 89 s (20 atoms, 81 k-points, 5 steps) to 23 min (40 atoms, 30 k-points, 7 steps) on 16 vCPUs (AMD EPYC), summing to 29 min.", "r²SCAN relaxation in a fixed cell, 3 runs (spin-polarised, cell with vacuum): from 39 min (40 atoms, 30 k-points, 8 steps) to 71 min (50 atoms, 24 k-points, 7 steps) on 32 vCPUs (AMD EPYC), summing to 2.9 h.", "r²SCAN single point, 8 runs (spin-polarised): from 46 s (10 atoms, 1,352 k-points) to 18 min (50 atoms, 54 k-points, cell with vacuum) on 16 vCPUs (AMD EPYC), summing to 50 min.", "r²SCAN single point (50 atoms, 54 k-points, spin-polarised, cell with vacuum): 2.1 h on 32 vCPUs (Intel Xeon).", "r²SCAN relaxation in a fixed cell, with its SCF unconverged, 3 runs (spin-polarised, cell with vacuum): from 19 min (50 atoms, 24 k-points) to 38 min (40 atoms, 30 k-points, 3 steps) on 16 vCPUs (AMD EPYC), summing to 79 min.", "Together these used 202 vCPU-hours.", "These runs were for 6 cuts of its faces together."]}}